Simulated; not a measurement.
{"formula": "AuSbO3", "space_group": "C2/m", "property": "point defect", "of": {"defect": "Mg on Sb's site"}, "method": {"name": "HSE06 supercell at one k-point, with the atoms held where r²SCAN left them after a search in PBEsol, and corrected for its size", "program": "VASP 6.6.1, with our DFT code for the band gap and the permittivities, and pydefect 0.10.1 for the correction", "known_error": "Only two deep acceptors' levels were checked, which were 0.06 and 0.13 eV deeper than measured; those tests had no host whose gap r²SCAN closes."}, "notes": ["Charges from +1 to −1 were calculated, in a supercell of 60 atoms whose images lie 9.5 Å apart. There, at one mean-value k-point, away from Γ, VASP relaxed eight defect structures with PBEsol, and then, with r²SCAN, the best at each charge that the defect held. A relaxation stops, often at its first step in the second functional, once it is predicted to gain under 4 meV more in the first or 8 meV in the second, and that gain is counted. One that runs out of steps may have up to 50 meV left. The size correction (after Kumagai and Oba) uses a static permittivity of 5.7 to 7.8 by axis, from our DFT code's perturbation theory with r²SCAN. That functional gives this crystal next to no gap, so the permittivity is a rough one, from a coarse k-mesh that avoids the points of high symmetry, and with the response to a field in HSE06."], "caution": "Some of these results are doubtful; see the notes after them.", "structure": {"cell": {"a": 5.394, "b": 9.218, "c": 6.471, "beta": 105.76}, "sites": [["Au", "4g", 0, 0.1813, 0], ["Sb", "4h", 0, 0.34, 0.5], ["O", "4i", 0.4458, 0, 0.6832], ["O", "8j", 0.1294, 0.1893, 0.329]], "relaxed_in": "r²SCAN", "starting_structure": "a calculated one from the Open Quantum Materials Database"}, "values": {"host_band_gap_eV": 0.52, "stable_charges": [0], "further_charges_may_be_stable": true, "transition_levels": []}, "ground_state": {"method": "r²SCAN", "program": "our DFT code", "energy_above_hull_meV_per_atom": 40, "magnetic_order": "none"}, "notes_on_the_results": {"notes": ["The perfect crystal gains by a distortion that a defect or a carrier set off in another calculation, so it is probably unstable at 0 K, and these numbers are for the undistorted form.", "VASP then ran HSE06 on two of the defect's structures and on the perfect cell, with the atoms held. Those are the states that were stable in r²SCAN or might become so, and the hybrid hasn't tested any other charge. The valence-band top is the perfect cell's highest level, moved by r²SCAN's step from its k-point to the true top, and the gap of 0.5 eV is HSE06's by our DFT code. Spin–orbit coupling is left out, and may narrow that gap by up to a few tenths of an eV.", "The defect is neutral at every Fermi level, with no level found in the gap. No positive state was found to be stable in the gap (though the crossing (+1/0) lies only 0.14 eV inside the valence band). No negative state was found to be stable in the gap.", "Counting from the valence-band top, the study from r²SCAN's energies, in the same gap, has no level in the gap.", "At a charge of 0, with one unpaired electron and 71% of the atoms' spin on six Au, it has 6 O at 1.95 to 2.04 Å, where Sb had 6 O at 1.96 to 2.02 Å, and lies 0.3 Å off the site.", "At a charge of 0 a carrier has a wide orbital, which in so small a cell gains up to 0.14 eV too much by exchange with itself, so it may be bound that much less.", "In our runs such a defect very seldom keeps an odd electron at every Fermi level, so another stable charge and its level may well have been missed. Only the nearest neighbours are listed, so longer bonds may be left out.", "In r²SCAN the crystal's bands meet or nearly do, so its step to the valence-band top is rough.", "The remaining notes are on the crystal's structure and ground state.", "The ground state's bands, in r²SCAN, touch or overlap only slightly, and that functional can close a real gap."]}, "run_times": {"this_property": ["Our DFT code, r²SCAN single point, 2 runs (10 atoms): 5 s (63 k-points) and 9 s (245 k-points) on 4 vCPUs.", "Our DFT code, r²SCAN single point with band energies, 5 runs (10 atoms): from 8 s (180 k-points, bands at 27 k-points) to 2.7 min (180 k-points, bands at 1,373 k-points) on 4 vCPUs, summing to 3.4 min.", "Our DFT code, HSE06 single point with band energies, 2 runs (10 atoms, 100 k-points): 52 s (bands at 4 k-points) and 2.2 min (bands at 5 k-points) on 16 vCPUs.", "Our DFT code, r²SCAN DFPT permittivity and Born charges with their ground state (10 atoms, 48 k-points): 2.4 min on 4 vCPUs (AMD EPYC 9R45).", "Our DFT code, HSE06 DFPT permittivity and Born charges with their ground state (10 atoms, 48 k-points): 12 min on 16 vCPUs (AMD EPYC).", "Our DFT code, r²SCAN DFPT Γ-point phonons with their ground state (10 atoms, 48 k-points): 20 s on 16 vCPUs (AMD EPYC).", "pydefect, finite-size charge corrections, 8 runs: 2 to 3 s each on 4 vCPUs, summing to 17 s.", "Its runs, timed or not, include those on the perfect crystal, and the semilocal search for the defect's structures."]}}